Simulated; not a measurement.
{"series": "B adatoms on metals' bcc (211) faces", "what_changes": "the substrate's metal", "about": "These values are gathered from the members' own records, and the series may have further members that aren't given here. A pair of members is compared in the methods that have both. The methods disagree on it if two put it in opposite orders, each by more than any stated margin, and it's otherwise too close to tell if one is within that margin. Signs are counted likewise. A percentage is null where the mean size is within the margin. Agreement between methods doesn't show that they're right.", "quantities": [{"quantity": "barrier for hopping, in the easiest direction, in eV", "methods_and_checks": ["Plane-wave PAW in the DFT code. Sites and paths were searched on a learned potential that was corrected to each member's first method, and were converged in every semilocal one, while any hybrid's values are single points. A barrier for hopping is the highest saddle on the lowest route that was found from the adatom's lowest site to a copy of it, less that site's energy. On flat faces, mostly of metals, r²SCAN+rVV10's barriers have a median error of 26% against 87 measurements, which misses our mark of 20%."], "members": [{"member": "Mo(211)", "note": "Its own record lists a doubt.", "r²SCAN+rVV10": 0.873, "PBEsol": 0.851, "RPBE": 0.798}, {"member": "W(211)", "note": "Its own record lists a doubt.", "PBEsol": 0.983, "r²SCAN+rVV10": 1.003, "RPBE": 0.959}], "agreement": {"margin": 0.02, "all methods": {"on_each_member's_sign": {"agree": 2, "disagree": 0}, "on_each_pair's_order": {"agree": 1, "disagree": 0}}, "PBEsol against r²SCAN+rVV10": {"on_each_member's_sign": {"agree": 2, "disagree": 0}, "on_each_pair's_order": {"agree": 1, "disagree": 0}, "mean_difference": -0.021, "mean_absolute_difference_as_percent_of_the_mean_size": 2.2, "mean_absolute_difference_in_changes_between_members_as_percent_of_their_mean_size": 1.5}, "RPBE against r²SCAN+rVV10": {"on_each_member's_sign": {"agree": 2, "disagree": 0}, "on_each_pair's_order": {"agree": 1, "disagree": 0}, "mean_difference": -0.0595, "mean_absolute_difference_as_percent_of_the_mean_size": 6.3, "mean_absolute_difference_in_changes_between_members_as_percent_of_their_mean_size": 23.8}}}, {"quantity": "barrier for hopping, in any other direction, in eV", "methods_and_checks": ["Plane-wave PAW in the DFT code. Sites and paths were searched on a learned potential that was corrected to each member's first method, and were converged in every semilocal one, while any hybrid's values are single points. A barrier for hopping is the highest saddle on the lowest route that was found from the adatom's lowest site to a copy of it, less that site's energy. On flat faces, mostly of metals, r²SCAN+rVV10's barriers have a median error of 26% against 87 measurements, which misses our mark of 20%."], "members": [{"member": "Mo(211)", "note": "Its own record lists a doubt.", "r²SCAN+rVV10": 1.915, "PBEsol": 1.883, "RPBE": 1.685}, {"member": "W(211)", "note": "Its own record lists a doubt.", "PBEsol": 1.563, "r²SCAN+rVV10": 1.66, "RPBE": 1.463}], "agreement": {"margin": 0.02, "all methods": {"on_each_member's_sign": {"agree": 2, "disagree": 0}, "on_each_pair's_order": {"agree": 1, "disagree": 0}}, "PBEsol against r²SCAN+rVV10": {"on_each_member's_sign": {"agree": 2, "disagree": 0}, "on_each_pair's_order": {"agree": 1, "disagree": 0}, "mean_difference": -0.0645, "mean_absolute_difference_as_percent_of_the_mean_size": 3.6, "mean_absolute_difference_in_changes_between_members_as_percent_of_their_mean_size": 25.5}, "RPBE against r²SCAN+rVV10": {"on_each_member's_sign": {"agree": 2, "disagree": 0}, "on_each_pair's_order": {"agree": 1, "disagree": 0}, "mean_difference": -0.213, "mean_absolute_difference_as_percent_of_the_mean_size": 11.9, "mean_absolute_difference_in_changes_between_members_as_percent_of_their_mean_size": 12.9}}}, {"quantity": "adsorption energy, in eV", "methods_and_checks": ["Plane-wave PAW in the DFT code. Sites and paths were searched on a learned potential that was corrected to each member's first method, and were converged in every semilocal one, while any hybrid's values are single points. An adsorption energy is from the clean slab and the free atom, and is negative where the atom binds. Against 26 measured adsorption energies of metal atoms, nearly all on metals, r²SCAN+rVV10's median error is 26% (0.53 eV; always guessing the measured median gives 15%), and it binds too strongly in 21. That misses our mark of 10%."], "members": [{"member": "Mo(211)", "note": "Its own record lists a doubt.", "r²SCAN+rVV10": -6.427, "PBEsol": -6.748, "RPBE": -5.884}, {"member": "W(211)", "note": "Its own record lists a doubt.", "PBEsol": -6.863, "r²SCAN+rVV10": -6.561, "RPBE": -6.007}], "agreement": {"margin": 0.02, "all methods": {"on_each_member's_sign": {"agree": 2, "disagree": 0}, "on_each_pair's_order": {"agree": 1, "disagree": 0}}, "PBEsol against r²SCAN+rVV10": {"on_each_member's_sign": {"agree": 2, "disagree": 0}, "on_each_pair's_order": {"agree": 1, "disagree": 0}, "mean_difference": -0.312, "mean_absolute_difference_as_percent_of_the_mean_size": 4.8, "mean_absolute_difference_in_changes_between_members_as_percent_of_their_mean_size": 14.2}, "RPBE against r²SCAN+rVV10": {"on_each_member's_sign": {"agree": 2, "disagree": 0}, "on_each_pair's_order": {"agree": 1, "disagree": 0}, "mean_difference": 0.548, "mean_absolute_difference_as_percent_of_the_mean_size": 8.4, "mean_absolute_difference_in_changes_between_members_as_percent_of_their_mean_size": 8.2}}}]}